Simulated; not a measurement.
{"formula": "Sr2YbMoO6", "space_group": "P2_1/c", "property": "a calculation that gave no result", "of": {"calculation": "a core-hole calculation", "settings": {"element": "O", "functional": "hse06"}}, "method": {"name": "a core-hole calculation in HSE06, for the crystal as relaxed in r²SCAN+U (U = 2.7 eV on Mo)", "program": "dft"}, "notes": ["The remaining notes are on the crystal's structure and ground state.", "r²SCAN binds trivalent Yb too weakly, by about 0.6 eV for each Yb atom beyond its usual error, and divalent YbCl₂ by 0.4, in our tests against measurement. It also puts Yb's filled 4f levels too high, which narrows the gap of a compound of divalent Yb or closes it.", "Beside the open 4f shell of trivalent Ce, Eu or Yb, the gap in r²SCAN+U usually opens at the 4f levels, and was 4 to 8 times too narrow in our tests on five oxides.", "r²SCAN+U can choose the wrong magnetic order, or give one to a crystal that really has none."], "caution": "The crystal's structure or ground state is in some doubt; see the notes after the results.", "structure": {"cell": {"a": 5.761, "b": 5.788, "c": 9.974, "beta": 124.74}, "sites": [["Sr", "4e", 0.2569, 0.0343, 0.752], ["Yb", "2a", 0, 0, 0], ["Mo", "2d", 0.5, 0, 0.5], ["O", "4e", 0.1894, 0.0174, 0.2632], ["O", "4e", 0.2681, 0.694, 0.0354], ["O", "4e", 0.3421, 0.2229, 0.0401]], "relaxed_in": "r²SCAN+U (U = 2.7 eV on Mo)", "starting_structure": "a calculated one from the Open Quantum Materials Database"}, "ground_state": {"method": "r²SCAN+U", "program": "dft", "energy_above_hull_meV_per_atom": 0, "magnetic_order": "ferrimagnetic"}, "notes_on_the_results": {"notes": ["The electrons did not reach self-consistency.", "The remaining notes are on the crystal's structure and ground state.", "A further run with spin–orbit coupling ended with markedly other moments than the ground state's, which may or may not be the coupling's doing."]}, "run_times": {"this_calculation": ["HSE06 single point (20 atoms, 36 k-points, spin-polarised): 37 min on 16 vCPUs (AMD EPYC).", "PBEsol+U DFPT permittivity and Born charges with their ground state, with its SCF unconverged (20 atoms, 108 k-points, spin-polarised): 2.0 min on 16 vCPUs (AMD EPYC).", "PBEsol+U DFPT permittivity and Born charges with their ground state (20 atoms, 108 k-points, 144-point k-mesh for the field's response in a reduced basis, spin-polarised): 12 min on 16 vCPUs (AMD EPYC).", "pydefect, image-charge correction: 2 s on 4 vCPUs (AMD EPYC).", "HSE06 ΔSCF core-level binding energy from a ground state and a core-hole run, with its SCF unconverged (80 atoms, 9 k-points, spin-polarised): 11 min on 32 vCPUs (Intel Xeon).", "Together these used 20 vCPU-hours."]}}